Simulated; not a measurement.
{"formula": "IrGaGe2", "space_group": "Cmcm", "property": "Mössbauer parameters", "of": {"nucleus": "193Ir"}, "method": {"name": "r²SCAN", "program": "dft", "known_error": "These runs use's own PAW data, which differ from the ground state's."}, "notes": ["Spin–orbit coupling is left out, which can move the gradients at and beside Ir. In our tests it moved some heavy elements' by next to nothing, and Bi's in Bi₂Se₃ by over half."], "structure": {"cell": {"a": 3.928, "b": 8.562, "c": 7.856}, "sites": [["Ir", "4c", 0, 0.2081, 0.25], ["Ga", "4c", 0, 0.9144, 0.25], ["Ge", "8f", 0, 0.3606, 0.5448]], "relaxed_in": "r²SCAN", "starting_structure": "a calculated one from the Alexandria database"}, "values": {"sites": {"Ir": {"isomer_shift_mm_per_s": -0.14, "quadrupole_splitting_mm_per_s": 0.7, "Vzz_1e21_V_per_m2": 4.51, "asymmetry": 0.23, "Vzz_axis": "along c"}}}, "ground_state": {"method": "r²SCAN", "program": "dft", "energy_above_hull_meV_per_atom": 131, "magnetic_order": "none"}, "notes_on_the_results": {"notes": ["The parameters are for atoms at rest. Velocities are for the γ ray of 73 keV. The splitting has the sign of eQVzz, for the ground level's tabulated quadrupole moment Q of +751 mb (Stone, IAEA, INDC(NDS)-0833, 2021).", "By Löwdin's projections in the DFT code, Ir's d orbitals hold 8.04 electrons, and dxy + dx²−y² − (dxz + dyz)/2 − dz² is +0.05, with z along the axis of Vzz. These counts move charge from anions to cations, so they compare only between sites with like neighbours, and to about 0.03 electron. A positive imbalance makes Vzz more positive, but uneven p orbitals, which aren't counted, often outweigh it.", "The isomer shift is against Ir metal, from the density at the nucleus by a straight line that is fitted to the measured shifts of 7 sites. So few sites make the known error itself unsure, and five of them are complex ions, which we calculated in salts of our own choice."]}, "run_times": {"this_property": ["r²SCAN single point with electric field gradients (8 atoms, 3,456 k-points): 86 s on 4 vCPUs (Intel Xeon).", "r²SCAN single point with electric field gradients on a coarser k-mesh as a check (8 atoms, 1,512 k-points): 52 s on 4 vCPUs (Intel Xeon).", "r²SCAN single point (8 atoms, 800 k-points): 38 s on 4 vCPUs (AMD EPYC).", "Together these used 12 vCPU-minutes."]}}